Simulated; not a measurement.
{"property": "how strain changes a hop's barrier", "host": "bixbyite In2O3", "formula": "In2O3", "defect": "an interstitial Cl", "symbol": "Cl_i", "method": "Plane-wave PAW DFT, in a supercell of 160 sites with one k-point away from Γ, Gaussian smearing of 0.01 eV and no symmetry, at 0 K and without vibrations, dispersion or spin–orbit coupling. The starts are the lowest form and the highest saddle of the lowest path for long-range travel that a search with elastic bands had found in r²SCAN, without strain and with an older build. r²SCAN relaxed the atoms to 0.005 eV/Å without strain, and to 0.01 at each strain of the series. The saddle, to twice those forces, came from a minimum-mode search that tested its curvature and order once but not its ends, and was mostly followed by relaxations across that mode and our own Newton steps along it. HSE06 and PBEsol each moved the atoms again, without strain. Each method has its own lattice and elastic constants, and its cutoff's middle is 570 eV in r²SCAN, 510 eV in HSE06 and 510 eV in PBEsol. Each relaxed cell was searched for lower electronic states. A strained one starts from the unstrained structure and magnetic order, so another form may come lower under strain. Dipoles come from the stress less the perfect supercell's, averaged over the defect's own symmetry. Charged formation energies have Kumagai and Oba's correction, with r²SCAN's static permittivity and its slope in the strain. Their dipoles take the band edge's own slope, in place of the program's estimated offset. A barrier is a plain difference of energies.", "known_error": "This kind missed its check against measurements. The main methods missed five measured migration volumes, all small, by 93% of their mean size on average. Only one was in a host with a gap, germanium, where r²SCAN has the right sign but over twice the size. No saddle's anisotropy was checked. A migration volume can depend on the supercell's size, mostly in oxides and Ge. In r²SCAN a larger supercell changed 13 of 77 migration volumes by over 10% and 0.5 Å³, with a median of 19% among those. Ten of them were among the 32 in oxides, and two among the five in Ge.", "definitions": "Strain and stress are positive in tension. The conventional cell's a lies along x and its b in the plane of x and y, and tensors are listed as xx, yy, zz, yz, xz and xy. The elastic dipole is minus the formation energy's slope in the strain, with the atoms' chemical potentials fixed. The relaxation volume is that energy's slope in the pressure, where 1 Å³ is 6.24 meV/GPa. It's the crystal's change of volume at a fixed number of sites. An atom's listed neighbours are only its nearest, and may leave out bonds that are over about a tenth longer. A charged defect's values depend on where its electrons go, and have the Fermi level tied to the valence band's top unless they name the conduction band. Where a strain splits either edge, dipoles and slopes take its mean. The barrier is the saddle's energy over the lowest form's, which needn't lie beside it, and leaves out the defect's formation. The migration dipole is the saddle's less the mean over the lowest form's orientations, and a positive migration volume means that pressure raises the barrier. Under biaxial strain the crystal is a film on the named plane with a free face, and under uniaxial stress a bar along the named direction with free sides, both by linear elasticity. Planes or directions that are alike in r²SCAN are listed apart where another method tells them apart. They may be alike only by chance. Otherwise that method's state has less symmetry, or a slight distortion was averaged away in r²SCAN, and then which of them is singled out is arbitrary. Slopes are for the printed orientation under each equivalent plane or direction. The series takes at each sign the one that lowers the energy most, as if the defect could turn, and does so for the form and the saddle separately, so it gives the easiest copy of this hop, which needn't be enough for long-range travel. The barrier's slopes hold only while a strain splits the lowest form's orientations by less than kT.", "notes": ["This charge needn't be the stable one at a given Fermi level."], "host_crystal": {"space_group": "Ia-3", "a_b_c_Å": {"r²SCAN": [10.157, 10.157, 10.157], "HSE06": [10.139, 10.139, 10.139], "PBEsol": [10.161, 10.161, 10.161]}, "volume_per_atom_Å3": {"r²SCAN": 13.1, "HSE06": 13.03, "PBEsol": 13.11}, "bulk_modulus_GPa": {"r²SCAN": 169, "HSE06": 171, "PBEsol": 159}, "elastic_constants_in_r²SCAN_GPa": {"C11": 254, "C12": 127, "C44": 65}, "band_gap_eV": {"r²SCAN": 1.67, "HSE06": 2.64, "PBEsol": 1.04}, "gap_under_pressure_meV_per_GPa": {"r²SCAN": 33.7, "HSE06": 37.1, "PBEsol": 33.1}}, "lowest_form": {"charge": -1, "net_spin_μB": 0, "structure_in_r²SCAN": {"point_group_within_0.1_Å": "3", "in_words": "One Cl lies between the sites, with 3 In at 2.45 Å, 3 O at 2.61 Å and 3 O at 2.90 Å. One O has 3 In at 2.01 to 2.11 Å, and lies 0.61 Å from a site of O, which in the perfect crystal has 4 neighbours at a mean 2.19 Å. The host's other largest moves are O by 0.61 Å and O by 0.61 Å.", "nearest_atoms_Å": ["O 1.15 -0.61 0.13", "Cl -1.15 0.61 -0.13", "In 2.25 -1.21 1.70", "In -0.23 -1.37 -1.24", "In 2.16 0.95 -0.86", "In -3.12 1.72 -1.04", "In -0.03 1.52 1.85", "O -2.37 0.36 -2.42", "O -1.39 2.90 1.09", "O -3.99 0.18 0.20", "O -1.57 0.28 2.72", "O -1.47 -2.24 0.31"]}, "Bader_charges_and_volumes_in_r²SCAN": "Cl -0.63 e and 18.1 Å³; O -1.30 e and 12.8 Å³; the perfect host's In +1.96 e and 12.3 Å³; the perfect host's O -1.30 e and 13.6 Å³", "elastic_dipole_eV": {"r²SCAN": [23.9, 23.9, 23.9, 5.3, 5.3, -5.3], "HSE06": [24.6, 24.6, 24.6, 5.4, 5.4, -5.4], "PBEsol": [21.7, 21.7, 21.7, 4.8, 4.8, -4.8]}, "relaxation_volume_Å3": {"r²SCAN": 22.6, "HSE06": 23.0, "PBEsol": 21.8}, "relaxation_volume_with_the_Fermi_level_at_the_conduction_band_Å3": {"r²SCAN": 17.2, "HSE06": 17.1, "PBEsol": 16.5}}, "saddle": {"charge": -1, "net_spin_μB": 0, "structure_in_r²SCAN": {"point_group_within_0.1_Å": "1", "in_words": "One Cl has 4 In at 2.43 to 2.63 Å and 2 O at 2.74 to 2.82 Å, and lies 0.31 Å from a site of O, which in the perfect crystal has 4 neighbours at a mean 2.19 Å. One O lies between the sites, with 3 In at 2.07 to 2.17 Å. One O lies between the sites, with 2 In at 2.01 to 2.08 Å. A site of O, which in the perfect crystal has 4 neighbours at a mean 2.19 Å, is empty, with 4 In at 2.09 to 2.26 Å from its middle. The host's other largest moves are O by 0.41 Å, O by 0.37 Å, In by 0.36 Å and O by 0.33 Å.", "nearest_atoms_Å": ["O 0.23 1.43 -0.40", "O -1.15 -0.79 -0.23", "Cl 1.49 -1.18 0.39", "In -2.04 -0.56 1.55", "In 0.27 2.12 1.54", "In 0.36 -0.33 -1.60", "In -1.86 1.69 -0.95", "In 3.30 -0.42 1.82", "O -3.30 -1.93 0.14", "O -1.12 -1.90 -2.44", "In 0.81 -3.16 1.79", "In 3.14 -2.69 -1.00", "O -0.74 0.99 -2.85", "O 2.14 -1.82 3.07"]}, "Bader_charges_and_volumes_in_r²SCAN": "Cl -0.64 e and 19.7 Å³; O -1.27 e and 12.5 Å³; O -1.28 e and 12.6 Å³", "elastic_dipole_eV": {"r²SCAN": [19.2, 18.8, 25.2, 0.4, 2.3, 1.0], "HSE06": [19.7, 19.7, 25.6, 0.5, 2.5, 1.6], "PBEsol": [17.5, 17.2, 23.4, 0.2, 2.1, 0.9]}, "relaxation_volume_Å3": {"r²SCAN": 20.0, "HSE06": 20.3, "PBEsol": 19.5}, "relaxation_volume_with_the_Fermi_level_at_the_conduction_band_Å3": {"r²SCAN": 14.6, "HSE06": 14.4, "PBEsol": 14.2}}, "hop": {"largest_moves_between_its_ends": "O by (-0.4, 2.4, 0.1) Å, O by (2.3, 0.2, 0.0) Å and Cl by (-0.9, -1.0, 0.1) Å", "barrier_eV": {"r²SCAN": 1.95, "HSE06": 2.07, "PBEsol": 1.8}, "migration_dipole_eV": {"r²SCAN": [-4.7, -5.1, 1.4, 0.4, 2.3, 1.0], "HSE06": [-4.8, -4.9, 1.0, 0.5, 2.5, 1.6], "PBEsol": [-4.2, -4.5, 1.7, 0.2, 2.1, 0.9]}, "migration_volume_Å3": {"r²SCAN": -2.7, "HSE06": -2.7, "PBEsol": -2.4}, "slopes_of_the_barrier": {"meV_per_%_of_biaxial_strain": {"(0 0 1)": {"r²SCAN": 112, "HSE06": 107, "PBEsol": 104}, "(0 1 0)": {"r²SCAN": -18, "HSE06": -10, "PBEsol": -20}, "(1 0 0)": {"r²SCAN": -9, "HSE06": -8, "PBEsol": -14}}, "meV_per_%_of_strain_under_uniaxial_stress": {"[1 1 0]": {"r²SCAN": 24, "HSE06": 15, "PBEsol": 23}, "[1 -1 0]": {"r²SCAN": 52, "HSE06": 57, "PBEsol": 47}, "[1 0 -1]": {"r²SCAN": 25, "HSE06": 29, "PBEsol": 22}, "[1 0 1]": {"r²SCAN": -37, "HSE06": -36, "PBEsol": -35}, "[0 1 -1]": {"r²SCAN": 2, "HSE06": 3, "PBEsol": -2}, "[0 1 1]": {"r²SCAN": -8, "HSE06": -9, "PBEsol": -8}}}, "classical_rates_with_an_assumed_prefactor_of_1e13_per_s": {"at_400_°C": {"log10_of_hops_per_s": {"r²SCAN": -1.6, "HSE06": -2.5, "PBEsol": -0.5}, "factor_at_1_GPa_of_pressure": {"r²SCAN": 1.3, "HSE06": 1.3, "PBEsol": 1.3}, "range_of_the_methods_in_decades": 2.0}}}, "agreement_of_the_methods": "Each of the defect's volumes and slopes has 3 methods. Of the 13 that aren't close to zero, they agree on every sign, and their range is a median 13% of the largest size.", "series_in_r²SCAN": {"hydrostatic_pressure": {"volume_change_%": [-1.5, 0.0, 1.5], "pressure_GPa": [2.63, 0.0, -2.44], "lowest_form": {"mean_distance_from_Cl_to_its_3_nearest_In_Å": [2.436, 2.449, 2.463]}, "saddle": {"mean_distance_from_Cl_to_its_4_nearest_In_Å": [2.497, 2.508, 2.518]}, "barrier_eV": [1.903, 1.946, 1.987]}, "biaxial_strain_on_(0 0 1)_unless_another_is_named": {"strain_%": [-2.0, -1.0, 0.0, 1.0, 2.0], "stress_GPa": [-5.35, -2.6, 0.0, 2.47, 4.81], "volume_change_per_unit_strain": 1.0, "lowest_form": {"mean_distance_from_Cl_to_its_3_nearest_In_Å": [2.433, 2.441, 2.449, 2.459, 2.468]}, "saddle": {"plane": ["(0 0 1)", "(0 0 1)", null, "(0 1 0)", "(0 1 0)"], "mean_distance_from_Cl_to_its_4_nearest_In_Å": [2.501, 2.504, 2.508, 2.519, 2.532]}, "barrier_eV": [1.691, 1.826, 1.946, 1.925, 1.896]}, "uniaxial_stress_along_[1 1 0]_unless_another_is_named": {"strain_%": [-1.0, 0.0, 1.0], "stress_GPa": [-1.76, 0.0, 1.7], "volume_change_per_unit_strain": 0.34, "lowest_form": {"direction": ["[1 1 0]", null, "[1 -1 0]"], "mean_distance_from_Cl_to_its_3_nearest_In_Å": [2.451, 2.449, 2.457]}, "saddle": {"direction": ["[1 -1 0]", null, "[1 0 1]"], "mean_distance_from_Cl_to_its_4_nearest_In_Å": [2.506, 2.508, 2.515]}, "barrier_eV": [1.963, 1.946, 1.98]}}, "run_times": ["r²SCAN relaxation and search for lower states of the perfect supercell, in the DFT code (160 atoms): 91 s on 16 vCPUs (AMD EPYC).", "r²SCAN relaxation and search for lower states, in the DFT code (161 atoms): 121 s on 16 vCPUs (AMD EPYC).", "r²SCAN relaxations and searches for lower states under strain of the perfect supercell, in the DFT code, 6 runs (160 atoms): 141 to 301 s each on 16 vCPUs (AMD EPYC).", "r²SCAN relaxations and searches for lower states under strain, in the DFT code (161 atoms): 1,027 s on 16 vCPUs (Intel Xeon).", "r²SCAN saddle search and search for lower states, in the DFT code (161 atoms): 717 s on 16 vCPUs (Intel Xeon).", "r²SCAN saddle searches and searches for lower states under strain, in the DFT code (161 atoms): 1,488 s on 16 vCPUs (Intel Xeon).", "HSE06 relaxation and search for lower states of the perfect supercell, in the DFT code (160 atoms): 33 s on one H200.", "HSE06 relaxation and search for lower states, in the DFT code (161 atoms): 1,239 s on 16 vCPUs (Intel Xeon).", "HSE06 saddle search and search for lower states, in the DFT code (161 atoms): 2,855 s on 16 vCPUs (AMD EPYC 9755).", "PBEsol relaxation and search for lower states of the perfect supercell, in the DFT code (160 atoms): 94 s on 8 vCPUs (AMD EPYC).", "PBEsol relaxation and search for lower states, in the DFT code (161 atoms): 431 s on 8 vCPUs (Intel Xeon).", "PBEsol saddle search and search for lower states, in the DFT code (161 atoms): 487 s on 8 vCPUs (Intel Xeon)."]}